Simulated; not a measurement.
{"formula": "CsCl", "space_group": "Pm-3m", "property": "relaxed structure and ground state", "method": {"name": "r²SCAN", "program": "VASP 6.6.1", "in_general": "The crystal is relaxed with density functional theory in VASP, a plane-wave PAW code, using r²SCAN, a meta-GGA functional, with spin. DFT starts from a learned potential's guess (PET-MAD or PET-OMat) where that lies near the starting structure, and from the starting structure too where the guess goes far. A few collinear magnetic orders are tried wherever a moment survives, and the relaxation keeps the starting symmetry unless such an order lowers it. All this is at 0 K, for perfectly ordered crystals, without zero-point energy, spin–orbit coupling, a Hubbard U or long-range dispersion forces. VASP gives the energies, forces and stresses, and our own optimiser moves the atoms and the cell, with the stress corrected for the finite cutoff."}, "values": {"volume_Å3_per_atom": 35.47, "density_g_per_cm3": 3.94, "formation_energy_eV_per_atom": -2.242, "cohesive_energy_eV_per_atom": 3.23, "band_gap_eV": 5.92, "least_direct_gap_eV": 5.92, "magnetic_order": "none"}, "structure": {"cell": {"a": 4.14}, "sites": [["Cs", "1a", 0, 0, 0], ["Cl", "1b", 0.5, 0.5, 0.5]], "relaxed_in": "r²SCAN", "starting_structure": "a measured one from the Crystallography Open Database", "before_relaxation": {"space_group": "Pm-3m", "cell": {"a": 4.115}, "sites": [["Cs", "1a", 0, 0, 0], ["Cl", "1b", 0.5, 0.5, 0.5]]}}, "measured": ["Measured at an unlisted temperature: a = 4.123 Å (Wyckoff, Crystal Structures, volume 1, 1963; COD 9008789). The relaxed volume is 1.2% larger.", "The calculation began from the structure of COD 9009743 (the Crystallography Open Database).", "That cell is probably in kX units, and so 0.2% too short, which makes its volume 0.6% too small."], "notes_on_the_results": {"notes": ["Relaxed CsCl: space group Pm-3m, 2 atoms in the primitive cell, 35.47 Å³ per atom, 3.94 g/cm³", "Neighbours: Cs has 8 Cl at 3.59 Å [CsCl₈ cube]. Cl has 8 Cs at 3.59 Å.", "Formation energy: −2.242 eV per atom, from bcc Cs (space group Im-3m) and Cl₂ molecules.", "Magnetism: no moments survive from a start with parallel spins.", "Band gap (r²SCAN): 5.92 eV, direct, at Γ."]}, "run_times": {"this_calculation": ["VASP, r²SCAN single point (2 atoms, 5×5×5 k-mesh, spin-polarised, light settings): 17 s on 4 vCPUs (AMD EPYC).", "The learned potential PET-OMat, finite-difference Hessian to precondition DFT's relaxation, 2 runs (2 atoms): 8 to 9 s each on 4 vCPUs (AMD EPYC).", "VASP, r²SCAN relaxation, 2 runs (2 atoms, 3 steps): 40 s (5×5×5 k-mesh) and 42 s (7×7×7 k-mesh) on 4 vCPUs (AMD EPYC).", "VASP, r²SCAN single point with band energies (2 atoms, 128 k-points, bands at 50 k-points): 26 s on 4 vCPUs (AMD EPYC).", "Together these used 9.5 vCPU-minutes."]}}